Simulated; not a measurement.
{"material": "AlN with Mg on 25% of the cation sites and Hf on 25% of the cation sites, with the dopants confined to every second basal plane, stress-free", "wanted": "its permittivity, stiffness and piezoelectric constants", "series": ["AlN with 12 Mg on cation sites and 12 Hf on cation sites, in a cell of 48 formula units, stress-free: the dopants' arrangement changes", "AlN with n Mg on cation sites and n Hf on cation sites, in a cell of 48 formula units, with the dopants confined to every second basal plane, stress-free: the number n changes"], "method": "Plane-wave PAW DFT in our DFT code, at 0 K, in a neutral periodic cell of 48 formula units, Al24Mg12Hf12N48, with a smooth cutoff centred at 570 eV (510 in HSE06). Structures were searched with the learned potential PET-MAD, and relaxed on the forces of r²SCAN+rVV10. The cell's a and c are relaxed, and it keeps its hexagonal shape. Values in r²SCAN, PBEsol, LDA and HSE06 are each relaxed again in that functional, on its own lattice. Gaps are between the last filled and the first empty level on four k-points that include Γ, after a search for lower electronic states. Optical permittivities and Born charges are by perturbation theory, on k-points that our DFT code refines. The ions' harmonic response, the stiffness and the Berry phases are by finite differences on the k-point (¼, ¼, ¼), and in HSE06 on those four points.", "definitions": "Permittivities are relative and at fixed strain, stiffnesses are at fixed field, and piezoelectric constants are the proper ones. All are those of one domain, with no part from moving walls, hopping defects or a change of phase. Axis 3 is c, from a cation to the anion that it bonds along c, and the tensors are averaged about it. d33f = e33/C33 and e31f = e31 − e33·C13/C33 are a clamped film's, kt² = e33²/(e33² + ε₀·ε33·C33), and the sound speed is the longitudinal one at open circuit. The effective polar frequency is that at which one vibration with all the Born charges' strength would give the ions' part of the permittivity. The shifts are means along axis 3, for a field or a strain along it, and linearity is tested only there. Coordinations are Hoppe's effective ones.", "known_errors": ["Mean errors of r²SCAN+rVV10 against measurements at room temperature, with marks that were set beforehand: undoped wurtzites' stiffness, 5% on 15 values (mark 10%); undoped wurtzites' piezoelectric constants, 17% on 6 values (mark 20%); undoped wurtzites' static permittivity, 8% on 5 values (mark 15%); AlScN's stiffness, 5% on 14 values (mark 10%) and 8% on 6 changes with doping (mark 50%); AlScN's piezoelectric constants e, 10% on 11 values (mark 20%) and 22% on 2 changes with doping (mark 50%); AlScN's piezoelectric constants d, 13% on 7 values (mark 30%); d33 in wurtzite alloys other than AlScN, 57% on 4 values (mark 30%), which misses; their gain in d33, 37% on 6 changes with doping (mark 50%); AlN alloys' coupling, 36% on 7 values (mark 30%) and 65% on 2 changes with doping (mark 50%), which misses; AlN alloys' sound speed, 6% on 5 values (mark 7%) and 20% on 3 changes with doping (mark 50%); AlN alloys' static permittivity, 19% on 8 values (mark 20%); wurtzites' optical permittivity, 12% on 11 values (mark 10%) and 37% on 5 changes with doping (mark 50%), which misses.", "For AlN and its alloys alone, the sizes were off by these amounts: static permittivity −35 to +15% (9 values); constants e −13 to +24% (14 values); constants d −22 to +28% (9 values); coupling −4 to +94% (7 values); stiffness −16 to +14% (19 values); optical permittivity −6 to −3% (3 values).", "Most alloys' measured values are films' or resonators', and laboratories differ by up to about half, so that error may not all be the method's. Strained films, GaN's piezoelectric constants and hosts other than AlN, GaN and ZnO weren't checked against measurements.", "Against denser k-meshes, in three alloys, the semilocal permittivities, stiffnesses and e33 moved by 0.2% at most, and the shears' e by under 2%.", "In 8 polar cells VASP, along our DFT code's patterns of shifts, differed on average by 12.6% in the ions' part of ε33, 1.2% in e33 and 0.3% in C33.", "In 12 nitride alloys, the standard deviation between two or three quasi-random arrangements was 0 to 8% in e33, 1 to 12% in d33f and 0 to 5% in ε33."], "phases": {"wurtzite": {"static_permittivity_33": {"r²SCAN+rVV10": 11.69, "r²SCAN": 11.67, "PBEsol": 12.69, "LDA": 12.5, "HSE06": 11.73}, "static_permittivity_11": {"r²SCAN+rVV10": 9.69, "r²SCAN": 9.74, "PBEsol": 10.33, "LDA": 10.1, "HSE06": 9.62}, "optical_permittivity_33": {"r²SCAN+rVV10": 5.35, "r²SCAN": 5.32, "PBEsol": 5.94, "LDA": 5.87, "HSE06": 5.08}, "optical_permittivity_11": {"r²SCAN+rVV10": 5.12, "r²SCAN": 5.09, "PBEsol": 5.62, "LDA": 5.57, "HSE06": 4.87}, "e33_C_per_m2": {"r²SCAN+rVV10": 2.08, "r²SCAN": 1.96, "PBEsol": 2.18, "LDA": 2.32, "HSE06": 2.11}, "e31_C_per_m2": {"r²SCAN+rVV10": -0.55, "r²SCAN": -0.52, "PBEsol": -0.56, "LDA": -0.59, "HSE06": -0.55}, "e15_C_per_m2": {"r²SCAN+rVV10": -0.35, "r²SCAN": -0.33, "PBEsol": -0.36, "LDA": -0.37, "HSE06": -0.33}, "d33_pm_per_V": {"r²SCAN+rVV10": 19.3, "r²SCAN": 17.3, "PBEsol": 23.9, "LDA": 25.9, "HSE06": 20.4}, "d31_pm_per_V": {"r²SCAN+rVV10": -7.2, "r²SCAN": -6.5, "PBEsol": -8.9, "LDA": -9.6, "HSE06": -7.5}, "d15_pm_per_V": {"r²SCAN+rVV10": -4.4, "r²SCAN": -4.2, "PBEsol": -5.0, "LDA": -4.9, "HSE06": -4.2}, "d33f_pm_per_V": {"r²SCAN+rVV10": 10.55, "r²SCAN": 9.77, "PBEsol": 12.2, "LDA": 12.71, "HSE06": 11.09}, "e31f_C_per_m2": {"r²SCAN+rVV10": -1.82, "r²SCAN": -1.66, "PBEsol": -1.99, "LDA": -2.18, "HSE06": -1.86}, "thickness_coupling_kt2_percent": {"r²SCAN+rVV10": 17.5, "r²SCAN": 15.7, "PBEsol": 19.1, "LDA": 21.0, "HSE06": 18.4}, "C33_GPa": {"r²SCAN+rVV10": 198, "r²SCAN": 201, "PBEsol": 178, "LDA": 182, "HSE06": 191}, "C11_GPa": {"r²SCAN+rVV10": 276, "r²SCAN": 275, "PBEsol": 260, "LDA": 273, "HSE06": 275}, "C12_GPa": {"r²SCAN+rVV10": 121, "r²SCAN": 117, "PBEsol": 118, "LDA": 126, "HSE06": 120}, "C13_GPa": {"r²SCAN+rVV10": 120, "r²SCAN": 117, "PBEsol": 117, "LDA": 125, "HSE06": 118}, "C44_GPa": {"r²SCAN+rVV10": 79, "r²SCAN": 78, "PBEsol": 73, "LDA": 76, "HSE06": 80}, "sound_speed_along_c_km_per_s": {"r²SCAN+rVV10": 6.67, "r²SCAN": 6.67, "PBEsol": 6.41, "LDA": 6.48, "HSE06": 6.6}, "gap_eV": {"r²SCAN+rVV10": 1.63, "r²SCAN": 1.64, "PBEsol": 1.33, "LDA": 1.31, "HSE06": 2.46}, "lattice_constants_A": {"r²SCAN+rVV10": [3.293, 5.139], "r²SCAN": [3.297, 5.157], "PBEsol": [3.3, 5.134], "LDA": [3.273, 5.082], "HSE06": [3.301, 5.134]}, "what_explains_them_in_r²SCAN+rVV10": {"c_over_a": 1.56, "mean_u": 0.3884, "least_and_most_buckling_of_a_column_A": [0.43, 0.72], "volume_per_cation_site_A3": 24.13, "density_g_per_cm3": 5.381, "by_element": {"Mg": {"coordination": 3.8, "bond_A": 2.027, "bader_charge_e": 1.69, "born_charge_11_33_e": [1.87, 1.96], "shift_against_N_pm_per_MV_per_cm": 0.28, "shift_against_N_pm_per_percent_of_strain": 0.61}, "Al": {"coordination": 3.8, "bond_A": 1.933, "bader_charge_e": 2.48, "born_charge_11_33_e": [2.61, 2.82], "shift_against_N_pm_per_MV_per_cm": 0.26, "shift_against_N_pm_per_percent_of_strain": 1.23}, "Hf": {"coordination": 3.9, "bond_A": 2.022, "bader_charge_e": 2.3, "born_charge_11_33_e": [3.61, 3.78], "shift_against_N_pm_per_MV_per_cm": 0.34, "shift_against_N_pm_per_percent_of_strain": 1.91}, "N": {"coordination": 3.8, "bond_A": 1.976, "bader_charge_e": -2.24, "born_charge_11_33_e": [-2.68, -2.85]}}, "effective_polar_frequency_11_33_per_cm": [565, 508], "ions'_part_of_the_permittivity_33": {"linear": 6.34, "between fields of ±1 MV/cm": 6.33}, "with_the_ions_clamped": {"e33_C_per_m2": -0.5, "C33_GPa": 366}, "ions'_part_of_e33_C_per_m2": {"linear": 2.59, "between strains of ±0.5%": 2.58}}}}, "changes": {"from": "AlN with Mg on 25% of the cation sites and Hf on 25% of the cation sites, stress-free", "the wurtzite phase's static permittivity along c": {"r²SCAN+rVV10": -2.87, "r²SCAN": -2.61, "PBEsol": -3.37, "LDA": -3.76, "HSE06": -3.04, "methods_agree_on_the_sign": "yes"}, "the wurtzite phase's e33, in C/m²": {"r²SCAN+rVV10": -1.19, "r²SCAN": -1.16, "PBEsol": -1.33, "LDA": -1.41, "HSE06": -1.2, "methods_agree_on_the_sign": "yes"}, "the wurtzite phase's d33 with its plane clamped, in pm/V": {"r²SCAN+rVV10": -10.37, "r²SCAN": -9.7, "PBEsol": -13.99, "LDA": -14.19, "HSE06": -10.47, "methods_agree_on_the_sign": "yes"}, "the wurtzite phase's thickness coupling kt², in %": {"r²SCAN+rVV10": -17.2, "r²SCAN": -16.8, "PBEsol": -20.2, "LDA": -20.0, "HSE06": -16.9, "methods_agree_on_the_sign": "yes"}, "the wurtzite phase's C33, in GPa": {"r²SCAN+rVV10": 41, "r²SCAN": 41, "PBEsol": 44, "LDA": 44, "HSE06": 38, "methods_agree_on_the_sign": "yes"}}, "r²SCAN+rVV10_structure_of_the_wurtzite_phase": {"cell_A": [[9.879, 0.0, 0.0], [0.0, 11.407, 0.0], [0.0, 0.0, 10.277]], "fractional_positions": {"Mg": "0.9894 0.0026 0.9999; 0.1632 0.2551 0.9977; 0.0022 0.4954 0.0008; 0.5021 0.2509 0.0006; 0.3377 0.9975 0.5086; 0.3325 0.4937 0.0023; 0.6764 0.0055 0.9973; 0.8351 0.2453 0.9966; 0.6671 0.9953 0.5001; 0.8364 0.7535 0.9995; 0.6667 0.5036 0.5076; 0.8278 0.7522 0.4992", "Al": "0.9989 0.1665 0.2363; 0.1657 0.4167 0.2409; 0.9989 0.1650 0.7646; 0.1651 0.4173 0.7635; 0.9924 0.6667 0.2480; 0.1655 0.9210 0.2487; 0.9901 0.6658 0.7571; 0.1648 0.9233 0.7544; 0.3325 0.1687 0.2466; 0.5016 0.4144 0.2485; 0.3336 0.1698 0.7570; 0.5040 0.4153 0.7569; 0.3347 0.6658 0.2458; 0.5046 0.9230 0.2538; 0.3364 0.6651 0.7559; 0.5044 0.9250 0.7533; 0.6669 0.1628 0.2409; 0.8330 0.4138 0.2471; 0.6675 0.1609 0.7644; 0.8325 0.4136 0.7566; 0.6732 0.6656 0.2546; 0.8295 0.9150 0.2483; 0.6756 0.6644 0.7515; 0.8273 0.9133 0.7617", "Hf": "0.9952 0.9963 0.4905; 0.1669 0.2469 0.4932; 0.1616 0.7476 0.9962; 0.9938 0.5031 0.4922; 0.1653 0.7531 0.5017; 0.3317 0.0070 0.9915; 0.5012 0.2444 0.4920; 0.5062 0.7527 0.9969; 0.3387 0.5003 0.4920; 0.5067 0.7546 0.5010; 0.8279 0.2490 0.4925; 0.6697 0.4955 0.9933", "N": "0.0011 0.9996 0.2119; 0.1667 0.2514 0.2138; 0.9978 0.1672 0.4308; 0.1666 0.4180 0.4364; 0.0013 0.9993 0.6932; 0.1679 0.2520 0.6933; 0.0039 0.1658 0.9385; 0.1683 0.4203 0.9372; 0.9989 0.5003 0.2152; 0.1666 0.7496 0.2030; 0.0013 0.6708 0.4346; 0.1704 0.9158 0.4342; 0.9993 0.5003 0.6931; 0.1686 0.7505 0.7035; 0.0011 0.6637 0.9353; 0.1638 0.9155 0.9357; 0.3326 0.0015 0.1978; 0.4986 0.2500 0.2131; 0.3312 0.1613 0.4342; 0.5037 0.4147 0.4360; 0.3325 0.0021 0.7118; 0.4979 0.2514 0.6933; 0.3328 0.1710 0.9354; 0.5003 0.4185 0.9353; 0.3344 0.5010 0.2156; 0.4996 0.7497 0.2014; 0.3341 0.6709 0.4337; 0.4981 0.9156 0.4343; 0.3358 0.5032 0.6931; 0.5014 0.7510 0.7055; 0.3365 0.6675 0.9375; 0.4999 0.9185 0.9357; 0.6657 0.9990 0.2034; 0.8329 0.2499 0.2113; 0.6663 0.1620 0.4308; 0.8279 0.4175 0.4343; 0.6660 0.0001 0.7012; 0.8345 0.2493 0.6934; 0.6645 0.1703 0.9384; 0.8356 0.4156 0.9344; 0.6667 0.4984 0.2003; 0.8323 0.7477 0.2047; 0.6631 0.6655 0.4348; 0.8332 0.9157 0.4326; 0.6680 0.4987 0.7084; 0.8334 0.7475 0.7001; 0.6683 0.6660 0.9336; 0.8330 0.9137 0.9364"}}, "run_times": ["one phase's search with PET-MAD, and its r²SCAN+rVV10 relaxations in our DFT code, 2 runs (96 atoms): 215 to 270 s each on 8 vCPUs (Intel Xeon).", "r²SCAN+rVV10 relaxations and responses to fields and strains, for 1 phase, in our DFT code (96 atoms): 2,131 s on 16 vCPUs (Intel Xeon).", "the phases relaxed again in r²SCAN, in our DFT code, with steps from PET-MAD (96 atoms): 63 s on 8 vCPUs (AMD EPYC).", "r²SCAN relaxations and responses to fields and strains, for 1 phase, in our DFT code (96 atoms): 2,268 s on 16 vCPUs (Intel Xeon).", "the phases relaxed again in PBEsol, in our DFT code, with steps from PET-MAD (96 atoms): 64 s on 8 vCPUs (Intel Xeon).", "PBEsol relaxations and responses to fields and strains, for 1 phase, in our DFT code (96 atoms): 1,368 s on 16 vCPUs (Intel Xeon).", "the phases relaxed again in LDA, in our DFT code, with steps from PET-MAD (96 atoms): 105 s on 8 vCPUs (Intel Xeon).", "LDA relaxations and responses to fields and strains, for 1 phase, in our DFT code (96 atoms): 1,092 s on 16 vCPUs (Intel Xeon).", "HSE06 relaxations and responses to fields and strains, for 1 phase, in our DFT code (96 atoms): 10,940 s on 16 vCPUs (Intel Xeon)."]}